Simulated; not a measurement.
{"formula": "Ba2CaCu3O6", "space_group": "P4/mmm", "property": "electric field gradients and quadrupole couplings", "method": {"name": "r²SCAN+U (U = 3 eV on Cu)", "program": "dft", "known_error": "In our tests on 74 crystals, none a known magnet or with a U, 83 quadrupole couplings lay typically 10% from the measured ones, but small ones can be far off, and in four salts with nearly degenerate d orbitals Fe's Mössbauer splittings were mostly 1.6 to 3 times too large."}, "notes": ["The gradients are for atoms at rest. Vzz is the tensor's principal value of largest size. A coupling is the size of eQVzz/h, for the isotope's tabulated quadrupole moment Q (Stone, IAEA, INDC(NDS)-0833, 2021). A site's number counts its element's sites in the structure's order.", "The gradients are those of the magnetic state, whose order, uneven filling of the orbitals or slight distortion can give a site a gradient or an asymmetry that the structure's symmetry forbids. Where it makes a site's atoms differ, the largest is given. An NQR line leaves out the hyperfine field of that order, which would split it.", "The remaining notes are on the crystal's structure and ground state.", "r²SCAN+U can choose the wrong magnetic order, or give one to a crystal that really has none."], "caution": "Some of these results are doubtful; see the notes after them.", "structure": {"cell": {"a": 3.838, "c": 12.098}, "sites": [["Ba", "2g", 0, 0, 0.2951], ["Ca", "1a", 0, 0, 0], ["Cu", "1d", 0.5, 0.5, 0.5], ["Cu", "2h", 0.5, 0.5, 0.1297], ["O", "2h", 0.5, 0.5, 0.3537], ["O", "4i", 0, 0.5, 0.1279]], "relaxed_in": "r²SCAN+U (U = 3 eV on Cu)", "starting_structure": "a calculated one, made by putting other elements into a structure from the Materials Project or the Crystallography Open Database and relaxing it with the learned potential PET-OMat"}, "values": {"sites": {"Ba": {"Vzz_1e21_V_per_m2": 5.74, "asymmetry": 0.0, "isotope": "137Ba", "quadrupole_coupling_size_MHz": 32.7, "highest_NQR_line_MHz": 16.4}, "Ca": {"Vzz_1e21_V_per_m2": -1.5, "asymmetry": 0.0, "isotope": "43Ca", "quadrupole_coupling_size_MHz": 1.48, "highest_NQR_line_MHz": 0.316}, "Cu1": {"Vzz_1e21_V_per_m2": -12.6, "asymmetry": 0.0, "Vzz_axis": "along c (towards a neighbouring O)", "isotope": "63Cu", "quadrupole_coupling_size_MHz": 66.9, "highest_NQR_line_MHz": 33.4}, "Cu2": {"Vzz_1e21_V_per_m2": -6.99, "asymmetry": 0.0, "Vzz_axis": "along c", "isotope": "63Cu", "quadrupole_coupling_size_MHz": 37.2, "highest_NQR_line_MHz": 18.6}, "O1": {"Vzz_1e21_V_per_m2": 3.64, "asymmetry": 0.0, "isotope": "17O", "quadrupole_coupling_size_MHz": 2.25, "highest_NQR_line_MHz": 0.675}, "O2": {"Vzz_1e21_V_per_m2": 13.6, "asymmetry": 0.22, "isotope": "17O", "quadrupole_coupling_size_MHz": 8.44, "highest_NQR_line_MHz": 2.51}}}, "ground_state": {"method": "r²SCAN+U", "program": "dft", "energy_above_hull_meV_per_atom": 48, "magnetic_order": "antiferromagnetic", "kind_of_order_is_decided_in_this_method": false}, "notes_on_the_results": {"notes": ["By Löwdin's projections, Cu1's d orbitals hold 9.55 electrons, and dxy + dx²−y² − (dxz + dyz)/2 − dz² is +0.34, with z along the axis of Vzz; Cu2's d orbitals hold 9.33 electrons, and dxy + dx²−y² − (dxz + dyz)/2 − dz² is −0.54, with z along the axis of Vzz. These counts move charge from anions to cations, so they compare only between sites with like neighbours, and to about 0.03 electron. A positive imbalance makes Vzz more positive, but uneven p orbitals, which aren't counted, often outweigh it.", "At Ba, Ca, O1 and O2, a coarser mesh of k-points may change the gradient by up to a quarter, or by 0.04 × 10²¹ V/m² where it is small.", "The remaining notes are on the crystal's structure and ground state.", "The magnetic order is undecided, since the lowest states are too close to rank with confidence.", "The electrons with a U may settle in several states, and this is the lowest that a search found in this cell.", "The ground state's Fermi level lies about 0.4 eV below a gap of about 0.6 eV, with 2 holes between them for every 24 atoms.", "The crystal comes out as a metal with its U, which suits insulators: a U favours moments, and an order of charges or orbitals that would open a gap can be missed."]}, "run_times": {"this_property": ["r²SCAN+U single point with electric field gradients, 2 runs (24 atoms, spin-polarised): 25 s (243 k-points) and 61 s (576 k-points) on 16 vCPUs (AMD EPYC).", "r²SCAN+U single point (24 atoms, 256 k-points, spin-polarised): 54 s on 16 vCPUs (AMD EPYC).", "Together these used 37 vCPU-minutes."]}}